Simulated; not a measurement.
{"formula": "Sr3Ir2O7", "space_group": "I4/mmm", "property": "plasma frequency and Fermi velocity", "method": {"name": "r²SCAN", "program": "The DFT code and BoltzTraP2 26.3.1", "known_error": "In our tests on 28 metals, its plasma frequencies missed the measured ones by 13% in the median and were mostly too high, most of all in the magnets Fe and FeSn, at 1.7 and 2.6 times the measured."}, "notes": ["BoltzTraP2 interpolated the bands from 302 irreducible k-points. The sums over the Fermi surface are at 300 K, without spin–orbit coupling. The plasma frequency is Drude's, unscreened. All electrons are taken to have one mean free path λ, which isn't calculated. Correlations that make electrons heavier are left out.", "These are the figures of the magnetic order that is given, and can change much with that order.", "The remaining notes are on the crystal's structure and ground state.", "Without a U, r²SCAN can turn an insulating oxide or halide with moments into a metal.", "r²SCAN can give a metal moments that are too large, or that the real one lacks, and can choose the wrong order."], "caution": "Some of these results are doubtful; see the notes after them.", "values": {"plasma_frequency_eV": 2.81, "rms_fermi_velocity_1e5_m_per_s": 3.35, "resistivity_times_mean_free_path_1e-16_ohm_m2": 21.9, "lowest_plasma_frequency_eV": 0.2, "highest_plasma_frequency_eV": 3.44, "resistivity_times_mean_free_path_along_best_axis_1e-16_ohm_m2": 14.6, "resistivity_times_mean_free_path_along_worst_axis_1e-16_ohm_m2": null}, "structure": {"cell": {"a": 3.925, "c": 20.625}, "sites": [["Sr", "2a", 0, 0, 0], ["Sr", "4e", 0, 0, 0.1849], ["Ir", "4e", 0, 0, 0.4005], ["O", "2b", 0, 0, 0.5], ["O", "4e", 0, 0, 0.3026], ["O", "8g", 0, 0.5, 0.0967]], "relaxed_in": "r²SCAN", "starting_structure": "a calculated one from the Materials Project"}, "ground_state": {"method": "r²SCAN", "program": "dft", "energy_above_hull_meV_per_atom": 66, "magnetic_order": "antiferromagnetic", "kind_of_order_is_decided_in_this_method": false}, "notes_on_the_results": {"notes": ["The plasma frequency is 3.44 eV in the ab plane and 0.20 along c, with a root mean square of 2.81. On their own k-mesh, these sums have 0.36 states per eV and atom at the Fermi level.", "The resistivity times λ is 14.6 × 10⁻¹⁶ Ω m² in the ab plane and 4600 along c, with a harmonic mean of 21.9. A product of over 999 isn't given as a value, since it is only rough, and the k-mesh's noise can make it far too low.", "A plasma frequency under 0.2 eV may be mostly the k-mesh's noise.", "The remaining notes are on the crystal's structure and ground state.", "The crystal's relaxation began in space group C2/m with 12 atoms in the primitive cell, and ended within 0.03 Å of the higher symmetry of space group I4/mmm.", "Another structure of this formula, one from the Materials Project in space group Ccce, lies 36 meV per atom below the crystal.", "The magnetic order is undecided, since the lowest states are too close to rank with confidence.", "Spin–orbit coupling takes the ground state's density of states at the Fermi level from 0.35 to 0.44 per eV per atom.", "The moments vanish in a run with spin–orbit coupling, so the magnetic order that is given may exist only without it."]}, "run_times": {"this_property": ["r²SCAN single point with band energies, 5 runs (12 atoms, 675 k-points, spin-polarised): from 20 s (bands at 65 k-points) to 44 s (bands at 320 k-points) on 16 vCPUs (AMD EPYC), summing to 2.9 min.", "BoltzTraP2, band interpolation and Boltzmann transport, 3 runs (12 atoms, 16 bands): from 6 s (302 irreducible k-points) to 8 s (157 irreducible k-points) on 4 vCPUs (Intel Xeon), summing to 22 s.", "Together these used 48 vCPU-minutes."]}}